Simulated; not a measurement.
{"formula": "Ca4AsS2Cl", "space_group": "I4/mmm", "property": "spin–orbit splittings at the band edges", "method": {"name": "r²SCAN with spin–orbit coupling", "program": "dft", "known_error": "In our tests on 11 semiconductors with no atom heavier than tellurium, r²SCAN's split-off energies were typically 5% under the measured ones (in Carrier and Wei, arXiv:cond-mat/0403409), while its gaps are usually too narrow, and its spin splittings have had only one test against measurement (Sakano et al., arXiv:1205.3005)."}, "notes": ["The bands, and so the gap, were made self-consistent with spin–orbit coupling, with no atom moved.", "The crystal has an inversion, which with time reversal keeps every level twofold, so no band's spins are split.", "Coordinates of k are in the reciprocal axes of the conventional cell.", "The remaining notes are on the crystal's structure and ground state.", "The gap in r²SCAN is typically 20 to 30% too narrow, by our tests."], "values": {"r²SCAN_gap_without_the_coupling_eV": 1.73, "r²SCAN_gap_with_the_coupling_eV": 1.67, "valence_top_at": "zone-boundary point k = (0, 0, 1)", "conduction_bottom_at": "Γ", "valence_spin_splitting_meV": 0, "valence_spin_splitting_coefficient_α_eV_Å": 0, "conduction_spin_splitting_meV": 0, "conduction_spin_splitting_coefficient_α_eV_Å": 0}, "structure": {"cell": {"a": 5.771, "c": 11.702}, "sites": [["Ca", "4c", 0, 0.5, 0], ["Ca", "4e", 0, 0, 0.2403], ["As", "2a", 0, 0, 0], ["S", "4d", 0, 0.5, 0.25], ["Cl", "2b", 0, 0, 0.5]], "relaxed_in": "r²SCAN", "starting_structure": "a calculated one from the Alexandria database"}, "ground_state": {"method": "r²SCAN", "program": "dft", "energy_above_hull_meV_per_atom": 20, "magnetic_order": "none"}, "notes_on_the_results": {"notes": ["Without the coupling, neither edge is a threefold level that lies clear of the other bands, so no split-off energy is given."]}, "run_times": {"this_property": ["r²SCAN+SOC single point with band energies (8 atoms, 75 k-points, with a search for the band edges over many further k-points): 13 s on 16 vCPUs (Intel Xeon)."]}}